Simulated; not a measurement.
{"formula": "Sr5Cd4In", "space_group": "P4/mmm", "property": "electric field gradients and quadrupole couplings", "method": {"name": "r²SCAN", "program": "dft", "known_error": "In our tests on 74 crystals, 83 quadrupole couplings of various elements lay typically 10% from the measured ones, and within 25% four times in five, though small ones can be far off."}, "notes": ["The gradients are for atoms at rest. Vzz is the tensor's principal value of largest size. A coupling is the size of eQVzz/h, for the isotope's tabulated quadrupole moment Q (Stone, IAEA, INDC(NDS)-0833, 2021). A site's number counts its element's sites in the structure's order.", "Spin–orbit coupling is left out, which can move the gradients at and beside In. In our tests it moved some heavy elements' by next to nothing, and Bi's in Bi₂Se₃ by over half."], "structure": {"cell": {"a": 4.036, "c": 20.304}, "sites": [["Sr", "1a", 0, 0, 0], ["Sr", "2g", 0, 0, 0.2], ["Sr", "2g", 0, 0, 0.3995], ["Cd", "2h", 0.5, 0.5, 0.0989], ["Cd", "2h", 0.5, 0.5, 0.3002], ["In", "1d", 0.5, 0.5, 0.5]], "relaxed_in": "r²SCAN", "starting_structure": "a calculated one, made by putting other elements into a structure from the Materials Project or the Crystallography Open Database and relaxing it with the learned potential PET-OMat"}, "values": {"sites": {"Sr1": {"Vzz_1e21_V_per_m2": -0.33, "asymmetry": 0.0, "isotope": "87Sr", "quadrupole_coupling_size_MHz": 2.42, "highest_NQR_line_MHz": 0.403}, "Sr2": {"Vzz_1e21_V_per_m2": -0.84, "asymmetry": 0.0, "isotope": "87Sr", "quadrupole_coupling_size_MHz": 6.18, "highest_NQR_line_MHz": 1.03}, "Sr3": {"Vzz_1e21_V_per_m2": 0.13, "asymmetry": 0.0, "isotope": "87Sr", "quadrupole_coupling_size_MHz": 0.935, "highest_NQR_line_MHz": 0.156}, "Cd1": {"Vzz_1e21_V_per_m2": 0.07, "asymmetry": 0.0}, "Cd2": {"Vzz_1e21_V_per_m2": 1.67, "asymmetry": 0.0}, "In": {"Vzz_1e21_V_per_m2": -5.05, "asymmetry": 0.0, "Vzz_axis": "along c", "isotope": "115In", "quadrupole_coupling_size_MHz": 94.3, "highest_NQR_line_MHz": 15.7}}}, "ground_state": {"method": "r²SCAN", "program": "dft", "energy_above_hull_meV_per_atom": 5, "magnetic_order": "none"}, "notes_on_the_results": {"notes": ["By Löwdin's projections, In's p orbital along the axis of Vzz holds 0.88 electrons, and the two across it 0.71 each on average. These counts move charge from anions to cations, so they compare only between sites with like neighbours, and to about 0.03 electron. In our tests an imbalance of under 0.2 electron followed the gradient poorly.", "At Sr1, Sr2, Sr3, Cd1 and Cd2, a coarser mesh of k-points may change the gradient by up to a quarter, or by 0.04 × 10²¹ V/m² where it is small."]}, "run_times": {"this_property": ["r²SCAN single point with electric field gradients, 2 runs (10 atoms): 12 s (576 k-points) and 22 s (1,200 k-points) on 16 vCPUs (Intel Xeon).", "r²SCAN single point (10 atoms, 288 k-points): 49 s on 4 vCPUs (Intel Xeon).", "Together these used 12 vCPU-minutes."]}}